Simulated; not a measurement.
{"step": "CCCCC* → CCC* + C2*", "face": "CsCl-type RuSi(110)", "about": "Part of a survey of atoms and small clusters of C, B, Si and P, some with N or O, which a precursor or co-reactant might leave in the thermal atomic layer deposition of RuSi on itself. The slab was cut from the crystal at rev-vdW-DF2's lattice (a = 2.931 Å), and is 6.3 Å thick, with its lowest 50% of atoms held and Ru and Si outermost. In rev-vdW-DF2 it had the lowest surface energy of 8 endings of 5 low-index faces that aren't polar, each in its smallest cell, at chemical potentials midway between those of the film's equilibria with its two neighbouring solids. In rev-vdW-DF2's tests of this slab with Cl, CO and an adatom, a finer k-mesh than the energies' moved an energy of adsorption by up to 0.03 eV (1.5%), a wider cell (where the site was the same) by 0.02 eV (1.1%), and more held layers by 0.04 eV (2.2%), where the percentages are of those energies' mean size. The film is taken to be this form of the crystal, though it may grow in another, or be amorphous.", "method": "Plane-wave PAW DFT in our DFT code. rev-vdW-DF2 made the structures and vibrations, from starts that learned potentials proposed, and r²SCAN+rVV10, optB88-vdW and RPBE are single points on those structures. optB88-vdW is close kin to rev-vdW-DF2, so their agreement shows little, and RPBE has no dispersion, so it binds large fragments too weakly. A star marks what is adsorbed. Each fragment is alone in its cell on a clean face, where a film that grows is crowded and rough. Energies are electronic, with no zero-point energy unless they say so. The slab is Ru32Si32, with its lowest 32 atoms held, in a cell of 0.97 nm² by 22.5 Å, with a dipole correction. Its k-mesh is 2×2 shifted for structures and 3×3 for energies, which are extrapolated from a Gaussian smearing of 0.2 eV. Each energy had a search for lower electronic states. rev-vdW-DF2's also tested for a magnet, and the other methods have spin only where it found one. Wavenumbers are with the slab held still, so by the reduced mass the stretch of a bond to one of its atoms is too low, by up to about half where that atom is much the lighter. Reactants and products are each at their lowest found, and apart, from runs that aren't among those timed here. Atoms count as bonded within 1.22 times the sum of their covalent radii plus 0.1 Å, and hollows of different stacking aren't told apart.", "search": "The learned potential PET-MAD began 18 scans and 40 guesses with the bonds half made, and refined the lowest, which it also tried at 24 other places. Another learned potential climbed from 32 copies of the lowest tops. DFT tried 3 of the lowest paths, and a lower one may exist. Moves between sites and conformers are taken to be faster than the step. One calculator jumped between all these structures, which is the likely cause of any warning on its trajectory's energy.", "known_errors": ["Against 15 barriers of small molecules on Ru, Rh, Ir and NiAl, derived from measurements (three are those of functionals that match molecular beams, one of them RPBE), the mean absolute error was 0.41 eV (46% of the mean size) in rev-vdW-DF2, 0.50 (55%) in r²SCAN+rVV10, 0.35 (39%) in optB88-vdW and 0.16 (18%) in RPBE. On average rev-vdW-DF2 put the 7 from the gas 0.56 eV (77%) too low, the 5 splittings on the surface 0.29 eV (31%) too low and the 3 recombinations 0.28 eV (22%) too high. In rev-vdW-DF2, 29 differences between them of over 0.2 eV (0.87 on average) were 58% off, and 86% had the right sign. So rev-vdW-DF2 missed our pass mark (0.2 eV and 25%, with differences under 50% off and 85% right in sign). RPBE met it. Trends between faces are barely tested. No measured case had a halogen, a precursor or a large ligand, or was on Mo or a silicide.", "No measured case had B, Si, P, a bare cluster or a C–C scission, and the error in an energy of formation grows with each atom.", "A random 162 steps were searched again on PET-MAD alone, about three times as hard and from another seed. In rev-vdW-DF2 its top was over 0.1 eV lower (about 14% of a typical barrier) in 24, and that much higher in 11. Only 10 of the lower ones were converged saddles that lead to the products, and those were at most 0.5 eV lower.", "As a test of the program alone, VASP made r²SCAN+rVV10 single points on the same structures for 1099 steps of smaller fragments without spin. Its barriers differed from our DFT code's by a mean 0.004 eV (0.6% of their mean size), and by at most 0.03."], "outcome": "The top is a saddle that was converged on DFT's forces, with a negative curvature along its mode. DFT relaxations from its two sides gave the structures before and after it. Those could stop at 0.05 eV/Å, so either may be a shelf and no true minimum.", "top_above_the_reactants_eV": {"rev-vdW-DF2": 1.56, "r²SCAN+rVV10": 1.58, "optB88-vdW": 1.38, "RPBE": 1.77, "range": "0.39 eV, 25% of their mean size (0.20 eV without RPBE)"}, "reaction_energy_eV": {"rev-vdW-DF2": 0.34, "r²SCAN+rVV10": 0.29, "optB88-vdW": 0.31, "RPBE": 0.5, "range": "0.21 eV, 58% of their mean size (0.05 eV without RPBE)", "signs": "agree"}, "rates": {"about": "By transition-state theory, at kT/h over the highest in free energy of the top and the two sides, with no tunnelling, diffusion or count of equivalent paths. Where two fragments meet, a constant is per site, and is to be multiplied by both coverages. The adsorbate's atoms vibrate harmonically on a rigid slab, with imaginary modes and those under 50 cm⁻¹ raised to that, which understates the entropy of what is loosely bound.", "°C": [200, 300, 400], "forward": {"rev-vdW-DF2_zero_point_change_to_the_top_eV": -0.04, "rev-vdW-DF2_prefactor_over_the_top_at_300_°C_per_s": "1.4e+12", "log10_rate_constant_per_s": {"rev-vdW-DF2": [-4.0, -1.2, 0.8], "r²SCAN+rVV10": [-4.3, -1.4, 0.6], "optB88-vdW": [-2.2, 0.3, 2.1], "RPBE": [-6.4, -3.1, -0.9], "range": [4.2, 3.4, 3.0], "range_without_RPBE": [2.1, 1.7, 1.5]}}, "backward": {"rev-vdW-DF2_zero_point_change_to_the_top_eV": -0.01, "rev-vdW-DF2_prefactor_over_the_top_at_300_°C_per_s": "6.3e+12", "log10_rate_constant_per_s": {"rev-vdW-DF2": [0.0, 2.2, 3.8], "r²SCAN+rVV10": [-0.9, 1.5, 3.2], "optB88-vdW": [1.4, 3.4, 4.8], "RPBE": [-0.7, 1.7, 3.4], "range": [2.3, 1.9, 1.6], "range_without_RPBE": [2.3, 1.9, 1.6]}}}, "in_rev-vdW-DF2": {"apart": {"CCCCC*": "C to 2 Ru and 1 Si (×2); C to 1 Ru; C to 1 Si", "C2*": "C to 2 Ru and 1 Si (×2)", "CCC*": "C to 2 Ru and 1 Si (×2); C to 1 Ru"}, "along_the_path": {"before": {"eV_against_the_top_on_the_structures_mesh": -0.73, "parting_C2–C3_Å": 1.49, "bonded": "C to 2 Ru and 1 Si (×2); C to 1 Ru and 1 Si (×2); C to 2 Ru"}, "top": {"eV_against_the_top_on_the_structures_mesh": 0.0, "parting_C2–C3_Å": 2.14, "bonded": "C to 2 Ru and 1 Si (×3); C to 1 Ru and 1 Si; C to 2 Ru"}, "after": {"eV_against_the_top_on_the_structures_mesh": -0.82, "parting_C2–C3_Å": 3.16, "bonded": "C to 2 Ru and 1 Si (×4); C to 2 Ru"}}, "at_the_top": {"bonds_to_the_slab_Å": {"C1–Si(s)": [1.86], "C1–Ru(s)": [2.15, 2.18], "C2–Si(s)": [1.93], "C2–Ru(s)": [2.15, 2.44], "C3–Si(s)": [1.85], "C3–Ru(s)": [2.26], "C4–Ru(s)": [2.19, 2.23], "C5–Si(s)": [1.78], "C5–Ru(s)": [2.19, 2.21]}, "own_bonds_Å": {"C1–C2": 1.37, "C3–C4": 1.36, "C4–C5": 1.33}, "bader_charge_e": -3.65, "bader_charges_e": {"C1": -0.98, "C2": -0.71, "C3": -0.76, "C4": -0.24, "C5": -0.96}, "work_function_eV": {"clean": 5.14, "with_it": 5.13}, "d_band_centre_of_the_bonded_atoms_when_clean_eV": -1.33, "largest_move_of_a_slab_atom_Å": 1.44, "wavenumbers_cm-1": "341i 289 310 335 360 388 430 439 482 494 542 575 1228 1327 1642", "structure_Å": "C1 0.00 0.00 1.33; C2 1.22 -0.61 1.53; C3 2.84 0.77 1.76; C4 2.38 2.04 1.59; C5 1.31 2.69 1.13; Si(s) -1.34 0.90 0.39; Ru(s) -0.27 -1.52 -0.17; Ru(s) 1.47 0.83 -0.05; Si(s) 2.35 -1.59 0.31; Si(s) 4.49 0.20 1.15; Ru(s) 3.01 3.21 -0.15; Si(s) 0.15 3.38 -0.04"}}, "notes_on_the_results": {"doubts": ["The top moves an atom of the slab by 1.44 Å, so it doesn't simply lie on the face as that was cut."]}, "run_times": ["a search for a fragment's poses with the learned potential PET-MAD (69 atoms): 455 s on 16 vCPUs (Intel Xeon).", "a search for a step's saddles with the learned potential PET-MAD (69 atoms): 596 s on 16 vCPUs (AMD EPYC).", "rev-vdW-DF2 search for a saddle and its ends in our DFT code, with the learned potential PET-MAD choosing the steps, 2 runs (69 atoms): 275 to 677 s each on 16 vCPUs (AMD EPYC).", "rev-vdW-DF2 relaxation of a slab in our DFT code (64 atoms): 22 s on 16 vCPUs (AMD EPYC).", "rev-vdW-DF2 single point on a slab in our DFT code, with a search for lower electronic states, 3 runs (64 to 69 atoms): 13 to 168 s each on 16 vCPUs (AMD EPYC).", "r²SCAN+rVV10 single point on a slab in our DFT code, with a search for lower electronic states, 2 runs (64 to 69 atoms): 57 to 126 s each on 16 vCPUs (AMD EPYC).", "optB88-vdW single point on a slab in our DFT code, with a search for lower electronic states, 2 runs (64 to 69 atoms): 25 to 31 s each on 16 vCPUs (AMD EPYC).", "RPBE single point on a slab in our DFT code, with a search for lower electronic states, 2 runs (64 to 69 atoms): 15 to 25 s each on 16 vCPUs (AMD EPYC).", "searches for saddles and their ends with a learned potential, and not DFT (69 atoms): 16 s on one shared H100.", "rev-vdW-DF2 force constants of an adsorbate by finite differences in our DFT code (69 atoms): 882 s on 16 vCPUs (Intel Xeon)."]}